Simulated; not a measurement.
{"formula": "C5H9NO6S", "space_group": "P-1", "property": "electric field gradients and quadrupole couplings", "method": {"name": "r²SCAN+rVV10", "program": "dft", "known_error": "In our tests on 74 crystals, 83 quadrupole couplings of various elements lay typically 10% from the measured ones, and within 25% four times in five, though small ones can be far off."}, "notes": ["The gradients are for atoms at rest. Vzz is the tensor's principal value of largest size. A coupling is the size of eQVzz/h, for the isotope's tabulated quadrupole moment Q (Stone, IAEA, INDC(NDS)-0833, 2021). A site's number counts its element's sites in the structure's order.", "Our tests had no ²H, and no ¹⁴N in a molecule. Where water or a CH₃, NH₃ or NH₄ group turns, a measured coupling is an average, and can be far smaller.", "The remaining notes are on the crystal's structure and ground state.", "In a crystal of molecules, the gap in r²SCAN+rVV10 was typically 35 to 45% narrower than by G₀W₀ in our tests."], "structure": {"cell": {"a": 5.619, "b": 8.603, "c": 9.622, "alpha": 111.12, "beta": 102.12, "gamma": 98.88}, "sites": [["C", "2i", 0.083, 0.199, 0.1036], ["C", "2i", 0.1448, 0.7972, 0.8302], ["C", "2i", 0.2911, 0.1764, 0.5742], ["C", "2i", 0.4124, 0.2207, 0.7446], ["C", "2i", 0.3903, 0.608, 0.1714], ["H", "2i", 0.1244, 0.2679, 0.4392], ["H", "2i", 0.242, 0.595, 0.384], ["H", "2i", 0.2611, 0.2259, 0.8007], ["H", "2i", 0.311, 0.587, 0.0504], ["H", "2i", 0.3506, 0.9446, 0.3039], ["H", "2i", 0.3773, 0.9649, 0.7118], ["H", "2i", 0.4354, 0.2089, 0.1531], ["H", "2i", 0.3981, 0.8922, 0.126], ["H", "2i", 0.4782, 0.5041, 0.1738], ["O", "2i", 0.0585, 0.1735, 0.9678], ["O", "2i", 0.119, 0.7875, 0.6949], ["O", "2i", 0.2428, 0.3094, 0.5486], ["O", "2i", 0.2421, 0.03, 0.476], ["O", "2i", 0.2936, 0.219, 0.2055], ["O", "2i", 0.3498, 0.8113, 0.9229], ["N", "2i", 0.4816, 0.9226, 0.2429], ["S", "2i", 0.1232, 0.5993, 0.249]], "relaxed_in": "r²SCAN+rVV10", "starting_structure": "a measured one from the Crystallography Open Database"}, "values": {"sites": {"C1": {"Vzz_1e21_V_per_m2": 3.72, "asymmetry": 0.7}, "C2": {"Vzz_1e21_V_per_m2": 3.74, "asymmetry": 0.21}, "C3": {"Vzz_1e21_V_per_m2": 3.69, "asymmetry": 0.69}, "C4": {"Vzz_1e21_V_per_m2": 3.22, "asymmetry": 0.45}, "C5": {"Vzz_1e21_V_per_m2": 2.39, "asymmetry": 0.66}, "H1": {"Vzz_1e21_V_per_m2": 2.14, "asymmetry": 0.15, "isotope": "2H", "quadrupole_coupling_size_MHz": 0.148, "highest_NQR_line_MHz": 0.117}, "H2": {"Vzz_1e21_V_per_m2": 2.12, "asymmetry": 0.16, "isotope": "2H", "quadrupole_coupling_size_MHz": 0.146, "highest_NQR_line_MHz": 0.116}, "H3": {"Vzz_1e21_V_per_m2": 2.47, "asymmetry": 0.05, "isotope": "2H", "quadrupole_coupling_size_MHz": 0.17, "highest_NQR_line_MHz": 0.13}, "H4": {"Vzz_1e21_V_per_m2": 2.68, "asymmetry": 0.04, "isotope": "2H", "quadrupole_coupling_size_MHz": 0.185, "highest_NQR_line_MHz": 0.14}, "H5": {"Vzz_1e21_V_per_m2": 2.74, "asymmetry": 0.05, "isotope": "2H", "quadrupole_coupling_size_MHz": 0.189, "highest_NQR_line_MHz": 0.144}, "H6": {"Vzz_1e21_V_per_m2": 2.69, "asymmetry": 0.04, "isotope": "2H", "quadrupole_coupling_size_MHz": 0.186, "highest_NQR_line_MHz": 0.141}, "H7": {"Vzz_1e21_V_per_m2": 1.91, "asymmetry": 0.15, "isotope": "2H", "quadrupole_coupling_size_MHz": 0.132, "highest_NQR_line_MHz": 0.104}, "H8": {"Vzz_1e21_V_per_m2": 2.45, "asymmetry": 0.06, "isotope": "2H", "quadrupole_coupling_size_MHz": 0.169, "highest_NQR_line_MHz": 0.13}, "H9": {"Vzz_1e21_V_per_m2": 2.74, "asymmetry": 0.04, "isotope": "2H", "quadrupole_coupling_size_MHz": 0.189, "highest_NQR_line_MHz": 0.144}, "O1": {"Vzz_1e21_V_per_m2": -14.7, "asymmetry": 0.04, "isotope": "17O", "quadrupole_coupling_size_MHz": 9.13, "highest_NQR_line_MHz": 2.74}, "O2": {"Vzz_1e21_V_per_m2": -12.5, "asymmetry": 0.53, "isotope": "17O", "quadrupole_coupling_size_MHz": 7.71, "highest_NQR_line_MHz": 2.21}, "O3": {"Vzz_1e21_V_per_m2": 12.1, "asymmetry": 0.26, "isotope": "17O", "quadrupole_coupling_size_MHz": 7.49, "highest_NQR_line_MHz": 2.22}, "O4": {"Vzz_1e21_V_per_m2": -14.4, "asymmetry": 0.14, "isotope": "17O", "quadrupole_coupling_size_MHz": 8.89, "highest_NQR_line_MHz": 2.66}, "O5": {"Vzz_1e21_V_per_m2": 12.0, "asymmetry": 0.08, "isotope": "17O", "quadrupole_coupling_size_MHz": 7.41, "highest_NQR_line_MHz": 2.22}, "O6": {"Vzz_1e21_V_per_m2": -11.1, "asymmetry": 0.7, "isotope": "17O", "quadrupole_coupling_size_MHz": 6.85, "highest_NQR_line_MHz": 1.9}, "N": {"Vzz_1e21_V_per_m2": 2.7, "asymmetry": 0.26, "Vzz_axis": "towards a neighbouring C", "isotope": "14N", "quadrupole_coupling_size_MHz": 1.33, "highest_NQR_line_MHz": 1.09}, "S": {"Vzz_1e21_V_per_m2": -24.9, "asymmetry": 0.67, "isotope": "33S", "quadrupole_coupling_size_MHz": 41.8, "highest_NQR_line_MHz": 22.4}}}, "ground_state": {"method": "r²SCAN+rVV10", "program": "dft", "energy_above_hull_meV_per_atom": 127, "magnetic_order": "none"}, "notes_on_the_results": {"notes": ["By Löwdin's projections, N's p orbital along the axis of Vzz holds 1.26 electrons, and the two across it 1.42 each on average. These counts move charge from anions to cations, so they compare only between sites with like neighbours, and to about 0.03 electron. In our tests an imbalance of under 0.2 electron followed the gradient poorly.", "The remaining notes are on the crystal's structure and ground state.", "Its volume ends 7% smaller than in the measured structure from which it began. The calculation leaves out thermal and zero-point expansion."]}, "run_times": {"this_property": ["r²SCAN+rVV10 single point with electric field gradients (44 atoms, 112 k-points): 18 s on 16 vCPUs (AMD EPYC).", "r²SCAN+rVV10 single point (44 atoms, 112 k-points): 29 s on 16 vCPUs (AMD EPYC).", "Together these used 13 vCPU-minutes."]}}